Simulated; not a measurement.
{"formula": "V3Ge", "space_group": "Pm-3n", "property": "orbital make-up of the electronic states", "method": {"name": "r²SCAN, with Löwdin's projections of the states", "program": "our DFT code", "known_error": "In our tests on 61 crystals, our DFT code and VASP agreed within 0.05 eV on a centre and 1 point on a share nine times in ten, but another choice of orbitals often changes a share by 10 to 60% of itself, and typically moves a centre by 0.1 eV, or by 0.3 for an early metal's d and 0.7 for a metal's p."}, "notes": ["Our DFT code projects the states on free atoms' orbitals, made orthogonal by Löwdin's method, and our own script averages over energy, so counts and shares are approximate.", "A shell's centre is the mean energy of the middle 80% of its filled states, over all its element's atoms, and its marks are the means around their 10% and 90% points. Its count includes its share of the bonds, so a formally empty shell has one too.", "Energies are from the Fermi level, and states are counted down to −17 eV. A shell may have gaps between its marks, so its centre is a mean and needn't be a level. Weight in a distant band can pull a mark far out, and the centre too.", "Densities of states are of both spins, and are converged to about 5%, except beside narrow peaks and in dips. Those at the Fermi level are averaged over about 0.1 eV, so beside a steep edge they take in its tail.", "The rest of the states lies in shells that aren't named, such as most elements' outer s, or in no orbital, as between the atoms. Most metals' empty p shells aren't projected on, so their neighbours' counts and shares take in part of that weight."], "caution": "The crystal's structure or ground state is in some doubt; see the notes after the results.", "structure": {"cell": {"a": 4.735}, "sites": [["V", "6c", 0.25, 0, 0.5], ["Ge", "2a", 0, 0, 0]], "relaxed_in": "r²SCAN", "starting_structure": "a measured one from the Crystallography Open Database"}, "values": {"filled_shells": {"V 3d": {"electrons_per_atom": 4.0, "centre_eV": -1.49, "lower_mark_eV": -3.8, "upper_mark_eV": -0.2}, "Ge 4s": {"electrons_per_atom": 1.3, "centre_eV": -9.6, "lower_mark_eV": -10.3, "upper_mark_eV": -7.2}, "Ge 4p": {"electrons_per_atom": 3.3, "centre_eV": -3.61, "lower_mark_eV": -5.2, "upper_mark_eV": -1.5}}, "states_at_the_fermi_level_per_eV_per_atom": 1.31, "mean_states_per_eV_per_atom_in_ranges_from_the_fermi_level": {"−1.5 to 0 eV": 1.17, "−0.3 to 0 eV": 1.59, "0 to 0.3 eV": 0.85, "0 to 1.5 eV": 0.63}, "shares_at_the_fermi_level_percent": {"V 3d": 89, "Ge 4p": 3, "the rest": 7}, "states_at_the_fermi_level_per_eV_per_atom_of_its_element": {"V 3d": 1.56, "Ge 4s": 0.016, "Ge 4p": 0.18}}, "ground_state": {"method": "r²SCAN", "program": "our DFT code", "energy_above_hull_meV_per_atom": 0, "magnetic_order": "ferromagnetic", "kind_of_order_is_decided_in_this_method": false}, "notes_on_the_results": {"notes": ["Within 1.5 eV of the Fermi level the density of states, per eV and atom and averaged over about 0.1 eV, is highest (1.70) at −0.20 eV. It stays above half of that from −0.72 to +0.13 eV. Within 1.5 eV of the Fermi level it is lowest (0.33) at +0.40 eV.", "The remaining notes are on the crystal's structure and ground state.", "The magnetic order is undecided, since the lowest states are too close to rank with confidence. DFT often gives a metal weak moments that the real one lacks, so this one's may not be real."]}, "run_times": {"this_property": ["Our DFT code, r²SCAN single point with density of states (8 atoms, 8×8×8 k-mesh, 14×14×14 k-mesh for the density of states, spin-polarised): 10 s on 16 vCPUs (AMD EPYC)."]}}